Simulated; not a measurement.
{"formula": "BaCrCoP2", "space_group": "I-4m2", "property": "optical response and colour of a metal", "method": {"name": "r²SCAN", "program": "dft", "known_error": "In our tests on 21 metals, its reflectance near 633 nm missed the measured one by 4 percentage points in the median, but by 19 to 28 in copper, TiN and AuAl₂, and in an earlier test by 38 in VN."}, "notes": ["The spectrum is that of independent particles, without local fields or spin–orbit coupling. The free electrons' damping isn't calculated, but taken as 0.1 eV. The transitions between bands are smeared by 0.1 eV, and their lifetimes, which would smooth peaks and dips, are left out.", "A reflectance is a flat surface's at normal incidence, and the colour is that of its mirror reflection in daylight. They and ε are means over polarisations. The film is free-standing and has that mean ε, and the sunlight is AM1.5G. The sphere is far smaller than the wavelength, and a value for a range is a mean over photon energy.", "These are the figures of the magnetic order that is given, and can change much with that order. The plasma energy and colour can be far off if the moments are false.", "The lowest plasmon is taken as the first energy at which ε₁ rises through zero with an ε₂ under 2, or under 5 if that zero is sharp. The strongest peak of energy loss can lie far higher. Over 8 eV ε₁ often grazes zero, so the plasmon can be many eV wide, and another zero could have counted. Its energy hasn't been tested against measurement.", "The remaining notes are on the crystal's structure and ground state.", "r²SCAN can give a metal moments that are too large, or that the real one lacks, and can choose the wrong order."], "caution": "The crystal's structure or ground state is in some doubt; see the notes after the results.", "values": {"unscreened_plasma_energy_of_free_electrons_eV": 2.0, "least_unscreened_plasma_energy_over_polarisations_eV": 1.23, "polarisation_of_plasmon_and_onset": "across c", "lowest_plasmon_eV": 12.86, "interband_onset_eV": null, "reflectance_percent": {"450 nm": 35, "550 nm": 39, "633 nm": 41, "650 nm": 40}, "permittivity_at_633_nm": {"ε1": 6.8, "ε2": 13}, "interband_ε2": {"0.5 eV": 8.6, "0.75 eV": 16, "1 eV": 14, "1.25 eV": 15, "1.5 eV": 13, "2 eV": 13, "3 eV": 8.1, "5 eV": 8.7}, "colour_CIELAB": {"L*": 69, "a*": -1, "b*": 5, "C*": 5}, "sunlight_absorbed_by_an_opaque_piece_percent": 60, "daylight_through_a_10_nm_film_percent": 36, "width_of_hyperbolic_range_eV": 0.0, "absorption_of_a_small_sphere_in_water_um2_per_um3": {"400 to 700 nm": 16, "700 to 1350 nm": 6.1}, "mean_interband_ε2_from_800_to_2500_nm": 14}, "structure": {"cell": {"a": 3.908, "c": 12.622}, "sites": [["Ba", "2a", 0, 0, 0], ["Cr", "2c", 0, 0.5, 0.25], ["Co", "2d", 0, 0.5, 0.75], ["P", "4e", 0, 0, 0.3455]], "relaxed_in": "r²SCAN", "starting_structure": "a guess, made by putting other elements into another crystal's structure, and relaxing or resizing it with learned potentials"}, "ground_state": {"method": "r²SCAN", "program": "dft", "energy_above_hull_meV_per_atom": 0, "magnetic_order": "ferrimagnetic", "kind_of_order_is_decided_in_this_method": false}, "notes_on_the_results": {"notes": ["The free electrons' plasma energy is 2.00 eV (2.3 across c and 1.2 along c). The plasmon is given for light polarised across c, where the crystal conducts best. That polarisation's ε₁ first rises through zero at 0.48 eV, but with an ε₂ of 14 that is too damped to count as a plasmon. The lowest zero that is sharp, or has little loss, is the plasmon at 12.86 eV.", "Up to 8 eV, the mean ε₂ of the transitions between bands has local peaks of 16 at 0.8 eV and 8.6 at 5.0 eV. For light polarised across c, the ε₂ of the transitions between bands is already over 1 at 0.3 eV, the lowest energy that is looked at, so no onset is given. A clear window, in which it stays under 1 just above the plasmon, is looked for only where the plasmon lies under 5 eV.", "At 633 nm, by axis, ε is 7.6 + 16i across c and 5.1 + 8.7i along c. Depending on the polarisation, it reflects 45% across c and 34% along c, a contrast of 11 points.", "Between 0.5 and 5 eV, a small sphere of it in water absorbs with its most prominent peak at 3.72 eV, where its cross-section for each volume is 35 μm² per μm³ and ε is 0.57 + 6.5i for the polarisation that absorbs most. By 5 eV that cross-section has risen further, to 42. The sphere's plasmon needs ε₁ near −3.5 and a small ε₂.", "From 6.55 eV to 7.48 eV, ε₁ is negative for one polarisation and positive for another, and that is the widest of several such stretches. But to count as hyperbolic it has to be larger in size than ε₂ in both, and no such range is 0.05 eV wide. Within that stretch it comes nearest at 7.32 eV, where ε is 1.8 + 5.9i across c and −0.36 + 5.3i along c.", "The remaining notes are on the crystal's structure and ground state.", "The magnetic order is undecided, since the lowest states are too close to rank with confidence."]}, "run_times": {"this_property": ["r²SCAN single point with independent-particle optics (5 atoms, 1,024 k-points, 44 empty bands, k·p interpolation between the k-points, spin-polarised): 21 min on 4 vCPUs (AMD EPYC)."]}}